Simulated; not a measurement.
{"formula": "BaPb5Br12", "space_group": "C2/m", "property": "orbital make-up of the electronic states", "method": {"name": "r²SCAN+rVV10, with Löwdin's projections of the states", "program": "our DFT code", "known_error": "In our tests on 61 crystals, our DFT code and VASP agreed within 0.05 eV on a centre and 1 point on a share nine times in ten, but another choice of orbitals often changes a share by 10 to 60% of itself, and typically moves a centre by 0.1 eV, or by 0.3 for an early metal's d and 0.7 for a metal's p."}, "notes": ["Our DFT code projects the states on free atoms' orbitals, made orthogonal by Löwdin's method, and our own script averages over energy, so counts and shares are approximate.", "A shell's centre is the mean energy of the middle 80% of its filled states, over all its element's atoms, and its marks are the means around their 10% and 90% points. Its count includes its share of the bonds, so a formally empty shell has one too.", "Energies are from the valence-band top, and states are counted down to −17 eV. A shell may have gaps between its marks, so its centre is a mean and needn't be a level. Weight in a distant band can pull a mark far out, and the centre too.", "The shares of the highest filled and the lowest empty state are means over any states that are degenerate with them. Those within 0.3 eV can differ, since a flatter band nearby can outweigh that state.", "The rest of the states lies in shells that aren't named, such as most elements' outer s, or in no orbital, as between the atoms. Most metals' empty p shells aren't projected on, so their neighbours' counts and shares take in part of that weight.", "The empty d shell of Ba is projected on for the shares, and not for the counts.", "The d shell of Ba is wide enough to take in part of the neighbours' states, so its weight in the filled states can be too high.", "These states are calculated without spin–orbit coupling, which would split Ba 5p, Br 4p and Pb 6p.", "The remaining notes are on the crystal's structure and ground state.", "Without spin–orbit coupling, the gap in r²SCAN+rVV10 of a halide of Tl or Pb is typically about 10% too narrow.", "With spin–orbit coupling a gap in r²SCAN+rVV10 is usually too narrow, so it needn't be nearer the real one than the gap without."], "structure": {"cell": {"a": 7.827, "b": 13.554, "c": 12.481, "beta": 102.07}, "sites": [["Ba", "2a", 0, 0, 0], ["Pb", "2d", 0, 0.5, 0.5], ["Pb", "4g", 0, 0.3333, 0], ["Pb", "4h", 0, 0.1666, 0.5], ["Br", "4i", 0.123, 0, 0.3668], ["Br", "4i", 0.3053, 0, 0.8648], ["Br", "8j", 0.1232, 0.333, 0.3707], ["Br", "8j", 0.2202, 0.1752, 0.1351]], "relaxed_in": "r²SCAN+rVV10", "starting_structure": "a calculated one from the Alexandria database"}, "values": {"filled_shells": {"Ba 5p": {"electrons_per_atom": 6.0, "centre_eV": -11.56, "lower_mark_eV": -12.1, "upper_mark_eV": -11.5}, "Pb 6s": {"electrons_per_atom": 2.0, "centre_eV": -6.41, "lower_mark_eV": -7.5, "upper_mark_eV": -0.5}, "Pb 6p": {"electrons_per_atom": 1.4, "centre_eV": null, "lower_mark_eV": null, "upper_mark_eV": -1.7}, "Br 4p": {"electrons_per_atom": 5.4, "centre_eV": -1.61, "lower_mark_eV": -3.0, "upper_mark_eV": -0.5}}, "shares_within_0.3_eV_of_the_valence_band_top_percent": {"Br 4p": 80, "Pb 6s": 17, "Ba 5d": 2, "the rest": 1}, "shares_within_0.3_eV_of_the_conduction_band_bottom_percent": {"Pb 6p": 85, "Br 4p": 4, "the rest": 11}, "shares_of_the_highest_filled_state_percent": {"Br 4p": 82, "Pb 6s": 17, "the rest": 1}, "shares_of_the_lowest_empty_state_percent": {"Pb 6p": 86, "Br 4p": 1, "the rest": 12}}, "ground_state": {"method": "r²SCAN+rVV10", "program": "our DFT code", "energy_above_hull_meV_per_atom": 60, "magnetic_order": "none"}, "notes_on_the_results": {"notes": ["Part of Pb 6p lies far down, among the s bands, which pull its lower mark down to −13.9 eV, and can pull its centre too, which comes out at −3.61 eV, so neither is given as a value.", "The highest energy at which Ba 5p holds most of the states is −11.50 eV, and the next band begins 4.20 eV above that."]}, "run_times": {"this_property": ["Our DFT code, r²SCAN+rVV10 single point with density of states, 2 runs (18 atoms, 48 k-points, 405-point k-mesh for the density of states): 69 s to 1.7 min each on 16 vCPUs (Intel Xeon).", "Of these, the runs added for the analysis of the shells (methods run: r²SCAN+rVV10) used 28 vCPU-minutes.", "Of these, the runs added for the analysis of the band edges (methods run: r²SCAN+rVV10) used 18 vCPU-minutes.", "A calculation may also rest on runs that weren't added for it."]}}